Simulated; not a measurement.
{"formula": "Ba3SiO5", "space_group": "I4/mcm", "property": "point defect", "of": {"defect": "La on Ba's site", "site": ["Ba", "8h", 0.1824, 0.6824, 0]}, "method": {"name": "r²SCAN supercell at one k-point, searched from several starting structures in PBEsol, relaxed in VASP, given its energies by single points in our DFT code, corrected for its size, and set against HSE06's band edges", "program": "VASP 6.6.1 for the supercells' structures, with our DFT code for their energies, our DFT code for the band edges and the permittivity, and pydefect 0.10.1 for the correction", "known_error": "Twenty donors' levels were 0.15 eV from measured ones on average, but the seven deeper than 0.1 eV were 0.4 off and the worst 1.4; formation energies were 0.5 eV off for Schottky and Frenkel pairs, nearly all in halides, and a like calculation of neutral oxygen vacancies was 0.8 eV off. All those tests but the oxygen vacancies' had VASP's energies for the supercells, and not our DFT code's. The cells weren't relaxed again in our DFT code, which would usually change the energies only slightly."}, "notes": ["Charges from +1 to −1 were calculated, in a supercell of 72 atoms whose images lie 10.3 Å apart. There, at one mean-value k-point, away from Γ, VASP relaxed nine defect structures with PBEsol, and then, with r²SCAN, the best at each charge that the defect held. A relaxation stops, often at its first step in the second functional, once it is predicted to gain under 4 meV more in the first or 8 meV in the second, and that gain is counted. One that runs out of steps may have up to 50 meV left. The size correction (after Kumagai and Oba) uses a static permittivity of 20 to 28 by axis. Of two sites it is on the one that is lowest at a charge of +1, by 0.60 eV in PBEsol. Its other charges were started only there, and on another site its levels may differ.", "Where La has a partly filled d or f shell, its levels are less sure, since r²SCAN misplaces such a shell.", "The remaining notes are on the crystal's structure and ground state.", "The gap in r²SCAN is typically 20 to 30% too narrow, by our tests."], "caution": "Some of these results are doubtful; see the notes after them.", "values": {"host_band_gap_eV": 5.01, "stable_charges": [1, 0], "further_charges_may_be_stable": true, "transition_levels": [{"charges": "+1/0", "above_valence_band_eV": null, "below_conduction_band_eV": null}], "formation_energy_with_fermi_level_at_valence_band_top_eV": {"+1": -2.75, "0": null}, "formation_energy_with_fermi_level_in_mid_gap_eV": -0.24, "growth_for_these_energies": {"favours_the_defect": "most", "chemical_potentials_from_elements_at_0_K_eV": {"La": -1.2, "Ba": -0.21}, "in_equilibrium_with": ["solid Ba₂SiO₄ from the Materials Project", "solid BaLa₂O₄ from the Materials Project", "solid Ba₃SiO from the Materials Project"]}, "unpaired_electrons": {"+1": 0, "0": 1}}, "structure": {"cell": {"a": 7.299, "c": 11.273}, "sites": [["Ba", "4a", 0, 0, 0.25], ["Ba", "8h", 0.1824, 0.6824, 0], ["Si", "4b", 0, 0.5, 0.25], ["O", "4c", 0, 0, 0], ["O", "16l", 0.1272, 0.6272, 0.3373]], "relaxed_in": "r²SCAN", "starting_structure": "a measured one from the Crystallography Open Database"}, "ground_state": {"method": "r²SCAN", "program": "our DFT code", "energy_above_hull_meV_per_atom": 0, "magnetic_order": "none"}, "notes_on_the_results": {"notes": ["Aligned by the mean electrostatic potential, HSE06's valence-band top lies 0.76 eV below r²SCAN's, and its conduction-band bottom 0.37 eV above r²SCAN's, whose gap is 3.89 eV with the supercell's settings. Unless it is said below, a deep level stays put while those edges move, so its depth changes by that edge's shift.", "The formation energies and levels are from single points in our DFT code with r²SCAN, at the same k-point, on the structures that VASP relaxed: the perfect cell's and the defect's at charges of +1, 0 and −1, and also as the trapped electron distorts it. The elements' energies are our DFT code's too, as the chemical potentials are. The structures, the spins, the orbitals that decide which states count and the relaxation that follows a capture are VASP's. So are r²SCAN's own gap and band edges above.", "It isn't known whether the defect can turn negative.", "At a charge of +1, it has 8 O at 2.39 to 2.83 Å, where Ba had 8 O at 2.67 to 2.94 Å. At a charge of 0 the defect has the localised electron. 76% of its orbital is on one La, with 9% on one Ba nearby. The La's 8 bonds to O, of 2.39 to 2.83 Å, lengthen by between 0.07 and 0.14 Å.", "The following capture's numbers are only for information, and aren't settled, since the energy of one of its two charges isn't. At a charge of 0 the defect can capture a hole from the valence-band top, which frees 4.01 eV. The atoms then move, by 2.4 amu^½ Å in mass-weighted distance, and give 0.91 eV to phonons, so the emission peaks at 3.09 eV. Of that relaxation, 0.44 eV is the correction for the cell's size, mostly for the ions' polarisation beyond it. The motion and its forces are only those within the cell. By the forces that set off that motion, the phonons' mean energy is 55 meV, and so the Huang–Rhys factor is 17. That makes the band 0.53 eV wide at half its height in the cold, and 0.59 eV at 300 K. The two states' parabolas cross 2.6 eV up, which is the classical barrier to capture without light. Any error in HSE06's gap passes into these energies.", "These further numbers aren't settled. A state at a charge of −1 isn't counted, since this method can't put a further, loosely held electron on the same footing as the trapped first one. If it is counted, then by r²SCAN's own states, at +1, 0 and −1, without the trapped one, (0/−1) lies 0.08 eV below the conduction-band bottom.", "At a charge of 0 the electron settles on La, whose empty 4f levels r²SCAN puts too low, so that charge's energy and levels aren't settled.", "These numbers aren't settled, and are only for information. With the Fermi level at the valence-band top, the formation energy came out at 1.25 eV at a charge of 0. A localised carrier's energy is from an orbital of the distorted cell without it, and moves with its band edge from r²SCAN to HSE06. Counted from the valence-band top, the runs put the level (+1/0) at 4.01 eV.", "O₂ is taken as no richer than at 1000 K and 1 bar, and all else is at 0 K. With the Fermi level less than 2.75 eV above the valence-band top its energy is below zero, so it would form until it had pushed the Fermi level back.", "Only the nearest neighbours are listed, so longer bonds may be left out. HSE06 often makes so wide a gap too narrow, by a few tenths of an eV or, in the widest, by over 2 eV, so levels may lie further from one edge or both than is given, and one just inside the true gap may be missed. The edges' error also passes into the formation energies of charged states, and of those with a shallow or localised carrier.", "Since r²SCAN puts La's 4f levels too low, the charge of 0 may not be stable at all."]}, "run_times": {"this_property": ["Our DFT code, r²SCAN single point, 6 runs: from 8 s (18 atoms, 32 k-points) to 62 s (72 atoms, 1 k-point, charged cell) on 4 vCPUs, summing to 3.8 min.", "Our DFT code, HSE06 single point with band energies (18 atoms, 16 k-points, bands at 1 k-point): 31 s on 16 vCPUs (AMD EPYC).", "Our DFT code, r²SCAN single point with band energies, 2 runs (18 atoms, 75 k-points): 6 s (bands at 4 k-points) and 31 s (bands at 14 k-points) on 4 vCPUs.", "Our DFT code, r²SCAN DFPT Γ-point phonons, permittivity and Born charges with their ground state (18 atoms, 32 k-points, 32-point k-mesh for the density and further k-points of its own for the field's response): 26 s on 16 vCPUs (AMD EPYC).", "pydefect, finite-size charge corrections, 16 runs: 2 to 7 s each on 4 vCPUs, summing to 50 s.", "Its runs, timed or not, include those on the perfect crystal, and any on an element, but not those behind its hull of competing phases."]}}